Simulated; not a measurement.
{"formula": "SrV(AsO4)2", "space_group": "C2/m", "property": "electric field gradients and quadrupole couplings", "method": {"name": "r²SCAN+U (U = 1 eV on V)", "program": "dft", "known_error": "In our tests on 74 crystals, none a known magnet or with a U, 83 quadrupole couplings lay typically 10% from the measured ones, but small ones can be far off, and in four salts with nearly degenerate d orbitals Fe's Mössbauer splittings were mostly 1.6 to 3 times too large."}, "notes": ["The gradients are for atoms at rest. Vzz is the tensor's principal value of largest size. A coupling is the size of eQVzz/h, for the isotope's tabulated quadrupole moment Q (Stone, IAEA, INDC(NDS)-0833, 2021). A site's number counts its element's sites in the structure's order.", "The gradients are those of the magnetic state, whose order, uneven filling of the orbitals or slight distortion can give a site a gradient or an asymmetry that the structure's symmetry forbids. Where it makes a site's atoms differ, the largest is given. An NQR line leaves out the hyperfine field of that order, which would split it.", "The remaining notes are on the crystal's structure and ground state.", "r²SCAN+U can choose the wrong magnetic order, or give one to a crystal that really has none.", "A U can give moments to a compound with one d electron that really has none, as it does the metal SrVO₃, and VO₂, whose ions really pair."], "caution": "The crystal's structure or ground state is in some doubt; see the notes after the results.", "structure": {"cell": {"a": 8.063, "b": 5.452, "c": 7.413, "beta": 94.12}, "sites": [["Sr", "2a", 0, 0, 0], ["V", "2c", 0, 0, 0.5], ["As", "4i", 0.3719, 0, 0.713], ["O", "4i", 0.2291, 0, 0.5327], ["O", "4i", 0.3031, 0, 0.9177], ["O", "8j", -0.0104, 0.2435, 0.6944]], "relaxed_in": "r²SCAN+U (U = 1 eV on V)", "starting_structure": "a calculated one from the Open Quantum Materials Database"}, "values": {"sites": {"Sr": {"Vzz_1e21_V_per_m2": -8.8, "asymmetry": 0.37, "isotope": "87Sr", "quadrupole_coupling_size_MHz": 64.9, "highest_NQR_line_MHz": 10.7}, "V": {"Vzz_1e21_V_per_m2": -7.19, "asymmetry": 0.69, "isotope": "51V", "quadrupole_coupling_size_MHz": 9.05, "highest_NQR_line_MHz": 1.84}, "As": {"Vzz_1e21_V_per_m2": -7.17, "asymmetry": 0.58, "Vzz_axis": "towards a neighbouring O", "isotope": "75As", "quadrupole_coupling_size_MHz": 54.0, "highest_NQR_line_MHz": 28.5}, "O1": {"Vzz_1e21_V_per_m2": 12.3, "asymmetry": 0.11, "isotope": "17O", "quadrupole_coupling_size_MHz": 7.61, "highest_NQR_line_MHz": 2.28}, "O2": {"Vzz_1e21_V_per_m2": 13.6, "asymmetry": 0.08, "isotope": "17O", "quadrupole_coupling_size_MHz": 8.43, "highest_NQR_line_MHz": 2.52}, "O3": {"Vzz_1e21_V_per_m2": 12.3, "asymmetry": 0.23, "isotope": "17O", "quadrupole_coupling_size_MHz": 7.61, "highest_NQR_line_MHz": 2.26}}}, "ground_state": {"method": "r²SCAN+U", "program": "dft", "energy_above_hull_meV_per_atom": 30, "magnetic_order": "antiferromagnetic"}, "notes_on_the_results": {"notes": ["By Löwdin's projections, As's p orbital along the axis of Vzz holds 0.66 electrons, and the two across it 0.66 each on average. These counts move charge from anions to cations, so they compare only between sites with like neighbours, and to about 0.03 electron. In our tests an imbalance of under 0.2 electron followed the gradient poorly.", "The remaining notes are on the crystal's structure and ground state.", "The electrons with a U may settle in several states, and this is the lowest that a search found in this cell."]}, "run_times": {"this_property": ["r²SCAN+U single point with electric field gradients (24 atoms, 128 k-points, spin-polarised): 38 s on 16 vCPUs (AMD EPYC).", "r²SCAN+U single point (24 atoms, 128 k-points, spin-polarised): 51 s on 16 vCPUs (AMD EPYC).", "Together these used 24 vCPU-minutes."]}}